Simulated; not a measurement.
{"subject": "A step of wet etching: the Si–Si bond of Si(OH)₂–Si on an edge of a ten-atom cage cut from silicon and capped with H, as on a (100) face, attacked in water by H₂O₂, as an oxidant, with 3 further water molecules", "context": "The cluster is a free molecule that stands for one site of silicon, with no lattice to hold it. The etchant is met in peroxide baths. Clusters and etchants are crossed systematically, so this needn't be a workable etch, and one step's rate isn't a film's etch rate.", "cluster_smiles": "O[Si:1]1(O)[SiH]2[SiH2][SiH]3[SiH2][SiH]([SiH2]2)[SiH2][SiH:2]1[SiH2]3", "etchant_smiles": "[OH:3][OH:4]", "numbered_atoms": "1 is the centre, 2 leaves it, and 3 or an atom like it attacks, and parts from 4. Protons on N, O, S and halogens are free to move, so the names are of the starting forms.", "total_charge": 0, "method": {"search": "A learned potential (OrbMol-v2), with a correction for the solvent that we fitted to DFT, searched at random for the complexes, intermediates and saddles, with protons passing directly or by way of the other molecules. It kept only paths on which the named etchant breaks the named bond, though a water may bind the centre too, and which leave the cluster's other bonds whole. So an attack by another of the molecules, on another bond or on a capping group may be faster. Most of that search ran on a quicker network that we taught to copy the potential, which then refined the lowest. All structures are closed shells, so no path by way of radicals, or of the solid's own electrons and holes, was searched.", "structures_and_vibrations": "B3LYP-D4 in PySCF, in a C-PCM continuum of water with SMD's radii (but at least 2 Å for metals), then converged the lowest candidates, followed each saddle downhill to both its ends by relaxations in short steps, and gave the vibrations, by differences of its forces. Its basis is def2-SVP on H to F, and def2-TZVP on heavier atoms without the main groups' f functions, with diffuse functions on N, chalcogens and halogens. Every structure, vibration and energy here is from DFT or beyond. ", "energies": "Final energies are single points by PySCF, in the def2-TZVPD basis with density fitting, in SMD's continuum of water at 25 °C, with SMD18's radii for Br and I and at least 2 Å for each metal. Elements past Kr have def2's scalar-relativistic core potentials, and there is no other relativity, no spin–orbit coupling and no counterpoise correction. The second continuum is C-PCM, with 1.2 times the van der Waals radii (1.32 Å for H, and at least 2.4 Å for metals) and no surface tensions. The values in a vacuum are on the same structures. There most ions with two or more negative charges don't bind their last electrons, which only the basis holds in. CCSD(T) is a composite estimate of its basis limit in a vacuum, with ωB97M-V's solvation energy added: Hartree–Fock in quadruple zeta, MP2's correlation extrapolated from triple and quadruple zeta (both by PySCF), and Psi4's DLPNO-CCSD(T) less its local MP2 in triple zeta, with its normal cut-offs, but for a tight one on pairs and looser ones on triples. The bases are jun-cc-pV(n+d)Z for H, B to F and Al to Cl, cc-pwCVnZ for the d block, and aug-cc-pwCVnZ less its highest diffuse shell for the heavier p block, with core potentials from Cu on. The d block's outer cores and the heavier p block's d shells are correlated, and other cores are frozen. On 14 small reactions of ours, the local approximation was 0.014 eV (0.6% of their mean size) from canonical CCSD(T) on average, and at most 0.04 eV (3%), and bound every complex a little too weakly.", "charges_and_bond_orders": "Charges, Wiberg's bond orders (both in intrinsic atomic orbitals) and frontier levels are ωB97M-V's in SMD. Atoms are numbered by their lines in that point's own structure, and angles are in degrees.", "free_energies": "A free energy adds to each method's energy the zero-point and thermal terms of a rigid rotor and harmonic oscillator, with Grimme's free-rotor entropy for soft modes, at 1 mol/L. Each state is the lowest arrangement that was found for it, with no symmetry number or entropy of conformers, so values are for one bond. Changes of conformer and of hydrogen bonds, the moves of protons away from an intermediate's centre or within the reactants' and products' complexes, and a metal's uptake of water are all taken to be fast.", "barriers_and_rates": "The barrier is the largest rise in free energy along the path, from the separate reactants, their complex, or any intermediate that is reached before that rise's top. B3LYP-D4, with estimated thermal terms, judges which minima off the path are so reached. But where such a minimum seemed deep enough to raise the barrier, and its way in lay within about 30 kJ/mol of that top, ωB97M-V at 25 °C settles it for all methods. Every method's barrier is along the path that is lowest by ωB97M-V, which needn't be its own lowest. Rates are Eyring's, with no tunnelling or recrossing. The continuum is that of pure water at 25 °C at every temperature, which is a rough stand-in for a hot or concentrated bath, and its own entropy is counted in the energy. Bringing molecules together costs a gas's entropy here, so a barrier from the separate reactants probably grows too fast with temperature, by roughly 15 kJ/mol in 100 K, and these rates give no reliable activation energy."}, "known_errors": "These calculations missed their check against measurements, in every method. On 31 measured rates of molecules in water, ωB97M-V's barriers are 13 kJ/mol (17%) off on average, which is over a hundredfold in rate. It orders 49 of 53 clearly different pairs of molecules' rates rightly, but its differences are about as far off as the measured ones are large. Against 19 etch rates of Si, Ge and their compounds, each taken as one site's barrier, it's 27 kJ/mol (30%) off, and orders only 16 of 21 clear pairs rightly, so it doesn't predict selectivities. Its 22 activation energies are 30 kJ/mol (51%) too low on average. No molecule tested an oxidation, fluoride's attack on Si, or any bond of Si or Ge but Si–O, and nothing tested HfO₂, ZrO₂, a low-k film or any III–V compound but AlN. For Si–Si and Si–H bonds, ωB97M-V's barriers are 4 kJ/mol (5%) off on average against five etch rates of silicon, in baths with no oxidant. In our oxidations by peroxides, ωB97M-V is on average 14 kJ/mol (about 12% of the barrier) above CCSD(T) at 100 highest saddles whose O–O is over 1.7 Å, by up to 49, but on average level with it at 292 shorter ones. So a barrier with a long O–O is probably too high, and its choice between two mechanisms with unlike O–O lengths is unreliable. The products' complex is the lowest oxidised form that was found, which may lie further steps beyond the last saddle. In our own tests, three new searches in place of the one, with an earlier and less thorough way of following them up, moved 102 barriers by 4 kJ/mol (6%) on average, 13 of them by over 10, and by at most 26. Converging and vibrating the structures again in a triple-zeta basis on every atom moved 21 smaller cases' barriers by 1.2 kJ/mol (1.4%) on average, and by at most 4. The forces leave out the grid's response. Adding it, on a finer grid, moved 34 structures' free energies by 0.3 kJ/mol on average (0.4% of a typical barrier), and by at most 3.", "separate_reactants": {"about": "The zero of every level is the cluster alone at 1 mol/L, and the etchant together with its waters at 1 mol/L, each in the continuum.", "cluster": {"centre": "Si2", "centre's_charge": 1.12, "centre's_neighbours": [{"atoms": "Si2–Si11", "group": "SiH(Si)(Si), which leaves", "length_ang": 2.355, "bond_order": 0.9, "charge": -0.06}, {"atoms": "Si2–O1", "group": "OH", "length_ang": 1.664, "bond_order": 0.76, "charge": -0.9, "hydrogen_bonds_accepted": 0, "angle_from_the_leaving_atom": 111}, {"atoms": "Si2–O3", "group": "OH", "length_ang": 1.664, "bond_order": 0.76, "charge": -0.9, "hydrogen_bonds_accepted": 0, "angle_from_the_leaving_atom": 110}, {"atoms": "Si2–Si4", "group": "SiH(Si)(Si)", "length_ang": 2.343, "bond_order": 0.94, "charge": -0.01, "angle_from_the_leaving_atom": 112}], "highest_filled_eV": -8.979, "lowest_empty_eV": 0.361}, "etchant_with_its_waters": {"molecules": "H₂O₂ + 3 H₂O", "highest_filled_eV": -10.452}}, "mechanism": "oxidation in several steps", "lowest_path_found": [{"point": "the reactants' complex", "molecules": "Si₁₀H₁₆O₂ + H₂O₂ + 3 H₂O", "free_energy_at_25_C_kJ_per_mol": {"ωB97M-V": 21.5, "PBE0-D3(BJ)": 16.6, "r²SCAN-D4": 14.5, "LC-ωPBE-D3(BJ)": 23.4, "ωB97M-V in C-PCM": 18.7}, "energy_without_thermal_terms_by_ωB97M-V_kJ_per_mol": -44.8, "centre": "Si2", "centre's_charge": 1.07, "centre's_neighbours": [{"atoms": "Si2–Si11", "group": "SiH(Si)(Si), which leaves", "length_ang": 2.348, "bond_order": 0.92, "charge": -0.02}, {"atoms": "Si2–O1", "group": "OH", "length_ang": 1.666, "bond_order": 0.76, "charge": -0.88, "hydrogen_bonds_accepted": 1, "angle_from_the_leaving_atom": 106}, {"atoms": "Si2–O3", "group": "OH", "length_ang": 1.672, "bond_order": 0.74, "charge": -0.88, "hydrogen_bonds_accepted": 1, "angle_from_the_leaving_atom": 112}, {"atoms": "Si2–Si4", "group": "SiH(Si)(Si)", "length_ang": 2.348, "bond_order": 0.93, "charge": -0.03, "angle_from_the_leaving_atom": 112}]}, {"point": "saddle 1", "what": "Between the two ends of its descents, Si2–O13 forms and H34 moves from O13 to O16.", "unstable_mode_per_cm": "491i", "that_mode_mostly_changes": ["O13–H34", "O16–H34"], "free_energy_at_25_C_kJ_per_mol": {"ωB97M-V": 68.0, "PBE0-D3(BJ)": 64.2, "r²SCAN-D4": 51.6, "LC-ωPBE-D3(BJ)": 72.8, "ωB97M-V in C-PCM": 72.5}, "energy_without_thermal_terms_by_ωB97M-V_kJ_per_mol": 7.5, "note": "By ωB97M-V, with the thermal terms, it lies under a neighbouring minimum, and so is no barrier from that side.", "centre": "Si2", "centre's_charge": 1.19, "centre's_neighbours": [{"atoms": "Si2–Si11", "group": "SiH(Si)(Si), which leaves", "length_ang": 2.375, "bond_order": 0.86, "charge": -0.06}, {"atoms": "Si2–O1", "group": "OH", "length_ang": 1.708, "bond_order": 0.67, "charge": -0.85, "hydrogen_bonds_accepted": 1, "angle_from_the_leaving_atom": 122}, {"atoms": "Si2–O3", "group": "OH", "length_ang": 1.676, "bond_order": 0.73, "charge": -0.9, "hydrogen_bonds_accepted": 0, "angle_from_the_leaving_atom": 118}, {"atoms": "Si2–Si4", "group": "SiH(Si)(Si)", "length_ang": 2.433, "bond_order": 0.79, "charge": -0.11, "angle_from_the_leaving_atom": 100}, {"atoms": "Si2–O13", "group": "O(O)", "length_ang": 2.012, "bond_order": 0.33, "charge": -0.46, "hydrogen_bonds_accepted": 1, "angle_from_the_leaving_atom": 82}], "other_changing_bonds": [{"atoms": "O13–H34", "length_ang": 1.263, "bond_order": 0.37}, {"atoms": "O16–H34", "length_ang": 1.164, "bond_order": 0.47}]}, {"point": "intermediate 1", "what": "an adduct", "molecules": "Si₁₀H₁₇O₄⁻ + H₃O⁺ + 2 H₂O", "free_energy_at_25_C_kJ_per_mol": {"ωB97M-V": 70.8, "PBE0-D3(BJ)": 67.1, "r²SCAN-D4": 53.5, "LC-ωPBE-D3(BJ)": 79.2, "ωB97M-V in C-PCM": 79.0}, "energy_without_thermal_terms_by_ωB97M-V_kJ_per_mol": 3.4, "centre": "Si2", "centre's_charge": 1.23, "centre's_neighbours": [{"atoms": "Si2–Si11", "group": "SiH(Si)(Si), which leaves", "length_ang": 2.39, "bond_order": 0.83, "charge": -0.06}, {"atoms": "Si2–O1", "group": "OH", "length_ang": 1.717, "bond_order": 0.65, "charge": -0.86, "hydrogen_bonds_accepted": 1, "angle_from_the_leaving_atom": 123}, {"atoms": "Si2–O3", "group": "OH", "length_ang": 1.684, "bond_order": 0.71, "charge": -0.91, "hydrogen_bonds_accepted": 0, "angle_from_the_leaving_atom": 120}, {"atoms": "Si2–Si4", "group": "SiH(Si)(Si)", "length_ang": 2.461, "bond_order": 0.75, "charge": -0.13, "angle_from_the_leaving_atom": 98}, {"atoms": "Si2–O13", "group": "O(O)", "length_ang": 1.873, "bond_order": 0.44, "charge": -0.51, "hydrogen_bonds_accepted": 1, "angle_from_the_leaving_atom": 82}]}, {"point": "saddle 2", "what": "Between the two ends of its descents, Si11–O14 forms, Si2–Si11 breaks, O13–O14 breaks, H19 moves from O15 to O3 and H40 moves from O3 to O13.", "unstable_mode_per_cm": "198i", "that_mode_mostly_changes": ["O13–O14", "Si11–O14"], "free_energy_at_25_C_kJ_per_mol": {"ωB97M-V": 82.2, "PBE0-D3(BJ)": 69.4, "r²SCAN-D4": 43.7, "LC-ωPBE-D3(BJ)": 98.5, "ωB97M-V in C-PCM": 85.3}, "energy_without_thermal_terms_by_ωB97M-V_kJ_per_mol": 23.3, "centre": "Si2", "centre's_charge": 1.28, "centre's_neighbours": [{"atoms": "Si2–Si11", "group": "SiH(Si)(Si), which leaves", "length_ang": 2.512, "bond_order": 0.65, "charge": -0.06}, {"atoms": "Si2–O1", "group": "OH", "length_ang": 1.716, "bond_order": 0.64, "charge": -0.86, "hydrogen_bonds_accepted": 1, "angle_from_the_leaving_atom": 92}, {"atoms": "Si2–O3", "group": "OH", "length_ang": 1.744, "bond_order": 0.56, "charge": -0.86, "hydrogen_bonds_accepted": 1, "angle_from_the_leaving_atom": 159}, {"atoms": "Si2–Si4", "group": "SiH(Si)(Si)", "length_ang": 2.363, "bond_order": 0.85, "charge": -0.08, "angle_from_the_leaving_atom": 101}, {"atoms": "Si2–O14", "group": "O(O)", "length_ang": 1.732, "bond_order": 0.65, "charge": -0.56, "hydrogen_bonds_accepted": 0, "angle_from_the_leaving_atom": 72}], "other_changing_bonds": [{"atoms": "O3–H19", "length_ang": 1.445, "bond_order": 0.23}, {"atoms": "Si11–O14", "length_ang": 2.561, "bond_order": 0.12}, {"atoms": "O13–O14", "length_ang": 1.569, "bond_order": 0.86}, {"atoms": "O15–H19", "length_ang": 1.055, "bond_order": 0.6}]}, {"point": "the products' complex", "molecules": "Si₁₀H₁₆O₃ + 4 H₂O", "free_energy_at_25_C_kJ_per_mol": {"ωB97M-V": -500.9, "PBE0-D3(BJ)": -480.5, "r²SCAN-D4": -496.9, "LC-ωPBE-D3(BJ)": -489.2, "ωB97M-V in C-PCM": -504.2}, "energy_without_thermal_terms_by_ωB97M-V_kJ_per_mol": -567.1, "centre": "Si2", "centre's_charge": 1.54, "centre's_neighbours": [{"atoms": "Si2–Si11", "group": "SiH(O)(Si)(Si), which leaves", "length_ang": 3.221, "bond_order": 0, "charge": 0.7}, {"atoms": "Si2–O1", "group": "OH", "length_ang": 1.648, "bond_order": 0.75, "charge": -0.91, "hydrogen_bonds_accepted": 1}, {"atoms": "Si2–O3", "group": "OH", "length_ang": 1.639, "bond_order": 0.79, "charge": -0.92, "hydrogen_bonds_accepted": 0}, {"atoms": "Si2–Si4", "group": "SiH(Si)(Si)", "length_ang": 2.334, "bond_order": 0.89, "charge": -0.05}, {"atoms": "Si2–O13", "group": "O(Si)", "length_ang": 1.636, "bond_order": 0.71, "charge": -1.0, "hydrogen_bonds_accepted": 0}]}], "barrier": {"at_25_C_kJ_per_mol": {"ωB97M-V": 82.2, "PBE0-D3(BJ)": 69.4, "r²SCAN-D4": 53.5, "LC-ωPBE-D3(BJ)": 98.5, "ωB97M-V in C-PCM": 85.3}, "range_over_the_methods_kJ_per_mol": 45.0, "that_range_as_percent_of_ωB97M-V's_barrier": 55, "by_ωB97M-V_it_runs": "from the separate reactants to saddle 2", "its_parts_by_ωB97M-V_kJ_per_mol": {"energy_in_a_vacuum": -29.1, "the_continuum": 52.4, "zero_point_energy": 1.8, "thermal_enthalpy": -2.4, "minus_T_times_entropy": 59.4}, "the_same_rise_by_the_structures'_B3LYP-D4_kJ_per_mol": 81.4}, "rates": [{"celsius": 25, "barrier_by_ωB97M-V_kJ_per_mol": 82.2, "log10_of_the_rate_per_second_with_1_mol_per_L_of_etchant": {"ωB97M-V": -1.6, "PBE0-D3(BJ)": 0.6, "r²SCAN-D4": 3.4, "LC-ωPBE-D3(BJ)": -4.5, "ωB97M-V in C-PCM": -2.1}, "log10_of_the_dilute_rate_constant_from_the_separate_reactants_by_ωB97M-V_L_per_mol_s": -1.6}, {"celsius": 80, "barrier_by_ωB97M-V_kJ_per_mol": 93.8, "log10_of_the_rate_per_second_with_1_mol_per_L_of_etchant": {"ωB97M-V": -1.0, "PBE0-D3(BJ)": 0.9, "r²SCAN-D4": 3.2, "LC-ωPBE-D3(BJ)": -3.4, "ωB97M-V in C-PCM": -1.5}}], "another_path": {"mechanism": "oxidation in several steps", "points": ["the reactants' complex", "saddle 1", "intermediate 1", {"point": "saddle 3", "what": "Between the two ends of its descents, H36 moves from O15 to O3 and H41 moves from O17 to O15.", "unstable_mode_per_cm": "530i", "that_mode_mostly_changes": ["O15–H41", "O17–H41"], "free_energy_at_25_C_kJ_per_mol": {"ωB97M-V": 74.6, "PBE0-D3(BJ)": 73.6, "r²SCAN-D4": 57.1, "LC-ωPBE-D3(BJ)": 79.2, "ωB97M-V in C-PCM": 81.0}, "energy_without_thermal_terms_by_ωB97M-V_kJ_per_mol": 14.0, "centre": "Si2", "centre's_charge": 1.15, "centre's_neighbours": [{"atoms": "Si2–Si11", "group": "SiH(Si)(Si), which leaves", "length_ang": 2.406, "bond_order": 0.82, "charge": -0.04}, {"atoms": "Si2–O1", "group": "OH", "length_ang": 1.7, "bond_order": 0.69, "charge": -0.91, "hydrogen_bonds_accepted": 0, "angle_from_the_leaving_atom": 137}, {"atoms": "Si2–O3", "group": "OH", "length_ang": 1.788, "bond_order": 0.53, "charge": -0.87, "hydrogen_bonds_accepted": 1, "angle_from_the_leaving_atom": 88}, {"atoms": "Si2–Si4", "group": "SiH(Si)(Si)", "length_ang": 2.361, "bond_order": 0.87, "charge": -0.05, "angle_from_the_leaving_atom": 109}, {"atoms": "Si2–O13", "group": "O(O)", "length_ang": 1.862, "bond_order": 0.48, "charge": -0.53, "hydrogen_bonds_accepted": 1, "angle_from_the_leaving_atom": 80}], "other_changing_bonds": [{"atoms": "O3–H36", "length_ang": 1.555, "bond_order": 0.18}, {"atoms": "O15–H36", "length_ang": 1.025, "bond_order": 0.66}, {"atoms": "O15–H41", "length_ang": 1.241, "bond_order": 0.39}, {"atoms": "O17–H41", "length_ang": 1.18, "bond_order": 0.45}]}, {"point": "intermediate 2", "what": "an adduct", "molecules": "Si₁₀H₁₈O₄ + 3 H₂O", "free_energy_at_25_C_kJ_per_mol": {"ωB97M-V": 48.4, "PBE0-D3(BJ)": 58.3, "r²SCAN-D4": 48.2, "LC-ωPBE-D3(BJ)": 55.4, "ωB97M-V in C-PCM": 48.6}, "energy_without_thermal_terms_by_ωB97M-V_kJ_per_mol": -12.9, "centre": "Si2", "centre's_charge": 1.07, "centre's_neighbours": [{"atoms": "Si2–Si11", "group": "SiH(Si)(Si), which leaves", "length_ang": 2.369, "bond_order": 0.89, "charge": -0.02}, {"atoms": "Si2–O1", "group": "OH", "length_ang": 1.675, "bond_order": 0.74, "charge": -0.89, "hydrogen_bonds_accepted": 0, "angle_from_the_leaving_atom": 127}, {"atoms": "Si2–O3", "group": "OH₂", "length_ang": 2.178, "bond_order": 0.26, "charge": -0.72, "hydrogen_bonds_accepted": 0, "angle_from_the_leaving_atom": 85}, {"atoms": "Si2–Si4", "group": "SiH(Si)(Si)", "length_ang": 2.352, "bond_order": 0.91, "charge": -0.01, "angle_from_the_leaving_atom": 113}, {"atoms": "Si2–O13", "group": "O(O)", "length_ang": 1.776, "bond_order": 0.56, "charge": -0.53, "hydrogen_bonds_accepted": 1, "angle_from_the_leaving_atom": 88}], "imaginary_modes_counted_as_real_per_cm": ["4i"]}, {"point": "saddle 4", "what": "Between the two ends of its descents, Si11–O14 forms, Si2–Si11 breaks, O13–O14 breaks and H40 moves from O3 to O13.", "unstable_mode_per_cm": "403i", "that_mode_mostly_changes": ["O13–O14", "Si11–O14"], "free_energy_at_25_C_kJ_per_mol": {"ωB97M-V": 86.9, "PBE0-D3(BJ)": 74.4, "r²SCAN-D4": 43.7, "LC-ωPBE-D3(BJ)": 104.7, "ωB97M-V in C-PCM": 92.1}, "energy_without_thermal_terms_by_ωB97M-V_kJ_per_mol": 28.5, "centre": "Si2", "centre's_charge": 1.23, "centre's_neighbours": [{"atoms": "Si2–Si11", "group": "SiH(Si)(Si), which leaves", "length_ang": 2.482, "bond_order": 0.67, "charge": -0.02}, {"atoms": "Si2–O1", "group": "OH", "length_ang": 1.703, "bond_order": 0.66, "charge": -0.84, "hydrogen_bonds_accepted": 2, "angle_from_the_leaving_atom": 96}, {"atoms": "Si2–O3", "group": "OH₂", "length_ang": 1.839, "bond_order": 0.44, "charge": -0.71, "hydrogen_bonds_accepted": 0, "angle_from_the_leaving_atom": 156}, {"atoms": "Si2–Si4", "group": "SiH(Si)(Si)", "length_ang": 2.353, "bond_order": 0.88, "charge": -0.06, "angle_from_the_leaving_atom": 104}, {"atoms": "Si2–O14", "group": "O(O)", "length_ang": 1.704, "bond_order": 0.69, "charge": -0.56, "hydrogen_bonds_accepted": 0, "angle_from_the_leaving_atom": 71}], "other_changing_bonds": [{"atoms": "Si11–O14", "length_ang": 2.524, "bond_order": 0.14}, {"atoms": "O13–O14", "length_ang": 1.624, "bond_order": 0.81}]}, "the products' complex"], "barrier_at_25_C_kJ_per_mol": {"ωB97M-V": 86.9, "PBE0-D3(BJ)": 74.4, "r²SCAN-D4": 57.1, "LC-ωPBE-D3(BJ)": 104.7, "ωB97M-V in C-PCM": 92.1}}, "net_reaction": {"about": "That bond's reaction with the neutral reagent, between separate molecules in the continuum with no explicit water, each at 1 mol/L but for water, which is pure. The path's own products may differ from these, as by taking up water. Against eight measured equilibria, ωB97M-V's net reactions are 28 kJ/mol (109%) too favourable for the four in which HF replaces a borate's OH, and 6 (47%) off on average for the rest.", "smiles": "OO + O[Si]1(O)[SiH]2[SiH2][SiH]3[SiH2][SiH]([SiH2]2)[SiH2][SiH]1[SiH2]3 >> O + O[Si]1(O)O[SiH]2[SiH2][SiH]3[SiH2][SiH]([SiH2]2)[SiH2][SiH]1[SiH2]3", "free_energy_at_25_C_kJ_per_mol": {"ωB97M-V": -515.2, "PBE0-D3(BJ)": -491.2, "r²SCAN-D4": -507.7, "LC-ωPBE-D3(BJ)": -504.3, "CCSD(T)": -522.5, "ωB97M-V in C-PCM": -516.9}, "energy_without_thermal_terms_by_ωB97M-V_kJ_per_mol": -531.0}, "other_saddles_or_held_points": {"about": "These are the structures' own B3LYP-D4 energies, with no thermal terms, above the reactants' complex. None is on the paths above.", "list": [{"between": ["intermediate 1", "an intermediate with the bond broken and a new group on the centre"], "is_a_saddle": false, "energy_kJ_per_mol": 94.6, "changing_bonds_ang": ["Si–Si 3.82"]}]}, "starts_in_the_search": 7857, "series": ["A bond on an edge of a ten-atom cage cut from silicon and capped with H, as on a (100) face, in which what changes is the centre's groups", "Si–Si bonds of a centre with OH in cages cut from silicon, in which what changes is the site", "M(OH)₂–M′ in a ten-atom cage, as on a (100) face, in which what changes is the elements", "Si(OH)₂–Si on an edge of a ten-atom cage cut from silicon and capped with H, as on a (100) face with each etchant"], "structures_ang": {"the separate cluster": ["O 3.555 0.359 -0.351", "Si 2.045 0.842 -0.855", "O 2.138 2.064 -1.981", "Si 0.986 1.760 1.022", "Si -1.147 2.486 0.368", "Si -2.376 0.683 -0.498", "Si -2.572 -0.973 1.155", "Si -0.442 -1.725 1.794", "Si 0.789 0.082 2.650", "Si 0.649 -2.627 -0.079", "Si 0.848 -0.983 -1.741", "Si -1.282 -0.225 -2.367", "H 4.084 -0.214 -0.927", "H 2.368 1.843 -2.897", "H 1.786 2.905 1.550", "H -1.023 3.558 -0.659", "H -1.868 3.056 1.539", "H -3.735 1.155 -0.897", "H -3.371 -2.116 0.630", "H -3.288 -0.421 2.339", "H -0.577 -2.775 2.846", "H 0.098 0.624 3.853", "H 2.142 -0.377 3.068", "H -0.129 -3.788 -0.594", "H 2.000 -3.118 0.308", "H 1.570 -1.532 -2.928", "H -2.090 -1.351 -2.914", "H -1.156 0.807 -3.433"], "the reactants' complex": ["O -0.082 -1.981 -0.681", "Si 0.151 -0.335 -0.558", "O 0.037 0.313 -2.095", "Si -1.510 0.701 0.739", "Si -1.466 -0.307 2.858", "Si 0.657 -0.041 3.825", "Si 1.131 2.250 4.016", "Si 1.119 3.253 1.893", "Si -1.004 2.984 0.928", "Si 2.748 2.233 0.544", "Si 2.297 -0.062 0.355", "Si 2.300 -1.049 2.484", "O 1.185 -1.652 -3.708", "O 1.365 -2.824 -2.886", "O -2.429 -0.444 -3.204", "O -1.117 -2.107 -4.964", "O -2.601 -2.514 -1.387", "H -1.018 -2.265 -0.896", "H 0.540 -0.211 -2.766", "H -2.845 0.515 0.102", "H -1.791 -1.754 2.730", "H -2.492 0.316 3.740", "H 0.667 -0.668 5.179", "H 2.465 2.436 4.653", "H 0.114 2.905 4.886", "H 1.423 4.708 2.025", "H -2.025 3.661 1.776", "H -1.035 3.618 -0.419", "H 4.093 2.439 1.148", "H 2.752 2.860 -0.806", "H 3.306 -0.720 -0.526", "H 3.632 -0.881 3.128", "H 2.032 -2.509 2.361", "H -1.701 -1.540 -4.406", "H 0.852 -2.606 -2.065", "H -1.643 0.027 -2.845", "H -3.082 0.238 -3.422", "H -1.437 -3.012 -4.827", "H -3.219 -2.332 -0.662", "H 0.352 -1.870 -4.225", "H -2.722 -1.772 -2.024"], "saddle 1": ["O -2.499 -0.805 0.810", "Si -0.883 -1.354 0.770", "O -0.623 -2.950 1.211", "Si -0.919 -1.899 -1.601", "Si -1.319 -0.029 -2.965", "Si 0.447 1.496 -2.738", "Si 2.447 0.472 -3.419", "Si 2.814 -1.486 -2.178", "Si 1.000 -2.942 -2.449", "Si 2.912 -0.936 0.097", "Si 0.961 0.141 0.839", "Si 0.620 2.059 -0.469", "O -0.967 -0.894 2.727", "O -2.088 -1.531 3.407", "O 0.563 3.147 3.345", "O -1.428 1.390 3.391", "O -3.105 1.808 1.413", "H -3.065 -1.078 0.072", "H -0.554 -3.115 2.165", "H -2.062 -2.835 -1.868", "H -1.467 -0.404 -4.401", "H -2.587 0.646 -2.560", "H 0.211 2.724 -3.553", "H 2.374 0.142 -4.871", "H 3.589 1.412 -3.233", "H 4.096 -2.121 -2.606", "H 0.846 -3.299 -3.889", "H 1.283 -4.208 -1.713", "H 4.071 -0.032 0.350", "H 3.136 -2.172 0.901", "H 1.286 0.615 2.217", "H 1.761 2.997 -0.264", "H -0.616 2.768 -0.033", "H -1.132 0.311 3.066", "H -2.812 -1.370 2.766", "H 1.420 2.716 3.194", "H 0.667 3.621 4.186", "H -2.075 1.693 2.680", "H -0.650 2.021 3.378", "H -2.932 0.891 1.090", "H -2.722 2.389 0.737"], "intermediate 1": ["O -2.513 -0.811 0.810", "Si -0.887 -1.363 0.833", "O -0.661 -2.996 1.177", "Si -0.917 -1.875 -1.573", "Si -1.306 -0.016 -2.956", "Si 0.468 1.499 -2.734", "Si 2.461 0.467 -3.422", "Si 2.815 -1.502 -2.193", "Si 0.980 -2.934 -2.452", "Si 2.932 -0.957 0.082", "Si 0.988 0.119 0.846", "Si 0.642 2.039 -0.460", "O -0.916 -0.920 2.653", "O -1.999 -1.575 3.400", "O 0.478 3.173 3.332", "O -1.458 1.448 3.390", "O -3.095 1.766 1.457", "H -3.051 -1.083 0.052", "H -0.609 -3.205 2.124", "H -2.066 -2.802 -1.861", "H -1.459 -0.391 -4.392", "H -2.568 0.675 -2.557", "H 0.241 2.734 -3.541", "H 2.387 0.146 -4.877", "H 3.610 1.397 -3.232", "H 4.087 -2.148 -2.633", "H 0.816 -3.286 -3.893", "H 1.263 -4.208 -1.727", "H 4.098 -0.059 0.326", "H 3.166 -2.196 0.878", "H 1.359 0.626 2.204", "H 1.774 2.987 -0.248", "H -0.599 2.740 -0.023", "H -1.131 0.503 3.110", "H -2.774 -1.367 2.839", "H 1.327 2.730 3.167", "H 0.595 3.633 4.179", "H -2.123 1.704 2.648", "H -0.683 2.106 3.372", "H -2.935 0.847 1.121", "H -2.735 2.354 0.774"], "saddle 2": ["O 0.172 -0.802 -2.218", "Si 0.974 0.227 -1.103", "O 2.454 -0.631 -1.440", "Si 0.676 -0.450 1.141", "Si 0.912 1.347 2.632", "Si -0.816 2.912 2.391", "Si -2.872 1.832 2.729", "Si -3.133 0.104 1.162", "Si -1.413 -1.456 1.495", "Si -2.934 0.968 -1.009", "Si -0.821 1.972 -1.299", "Si -0.771 3.763 0.208", "O 3.292 1.824 -1.064", "O 1.731 1.780 -1.224", "O 2.686 -3.113 -1.518", "O 0.831 -3.195 -3.285", "O 1.688 -4.232 0.619", "H -0.774 -0.642 -2.347", "H 2.645 -2.064 -1.417", "H 1.711 -1.452 1.550", "H 2.225 2.018 2.408", "H 0.920 0.839 4.035", "H -0.657 4.004 3.398", "H -2.941 1.276 4.111", "H -3.985 2.815 2.591", "H -4.462 -0.549 1.355", "H -1.585 -2.604 0.558", "H -1.502 -2.006 2.879", "H -3.077 -0.172 -1.968", "H -4.066 1.900 -1.286", "H -0.865 2.559 -2.679", "H 0.461 4.584 0.024", "H -1.933 4.684 0.030", "H 3.530 2.218 -1.922", "H 0.542 -2.290 -2.994", "H 0.735 -4.374 0.496", "H 2.305 -3.531 -0.675", "H 1.132 -3.094 -4.201", "H 2.009 -3.289 -2.265", "H 3.230 -0.066 -1.261", "H 1.747 -3.610 1.363"], "the products' complex": ["O -0.159 -0.285 2.322", "Si -0.677 0.629 1.052", "O -1.133 2.115 1.568", "Si -2.493 -0.391 -0.001", "Si -2.949 0.651 -2.056", "Si -1.331 0.217 -3.704", "Si -1.032 -2.101 -3.924", "Si -0.291 -3.002 -1.887", "Si -1.981 -2.662 -0.293", "Si 1.762 -2.013 -1.313", "Si 1.598 0.330 -1.209", "Si 0.751 1.192 -3.223", "O 0.567 0.781 0.001", "O 3.044 1.947 2.309", "O -0.107 0.892 4.842", "O 0.712 3.012 3.360", "O 2.434 -0.697 2.572", "H 0.819 -0.511 2.375", "H -0.513 2.583 2.184", "H -3.697 -0.282 0.873", "H -3.077 2.121 -1.850", "H -4.258 0.154 -2.566", "H -1.835 0.773 -4.995", "H -0.040 -2.378 -5.001", "H -2.319 -2.744 -4.312", "H -0.084 -4.472 -2.042", "H -1.585 -3.253 1.015", "H -3.194 -3.387 -0.767", "H 2.256 -2.557 -0.016", "H 2.758 -2.361 -2.366", "H 2.932 0.917 -0.901", "H 0.619 2.673 -3.129", "H 1.694 0.878 -4.333", "H -0.986 0.979 5.241", "H 2.234 2.390 2.660", "H -0.252 0.394 4.004", "H 3.085 2.200 1.374", "H 0.435 2.360 4.055", "H 0.709 3.883 3.784", "H 2.839 -1.213 1.859", "H 2.743 0.237 2.436"], "saddle 3": ["O -1.324 -2.643 -0.760", "Si -0.536 -1.154 -0.533", "O -1.880 -0.335 -1.382", "Si 1.194 -0.749 -2.088", "Si 0.770 1.272 -3.198", "Si 0.639 3.028 -1.646", "Si 2.724 3.185 -0.576", "Si 3.170 1.198 0.594", "Si 3.236 -0.568 -0.950", "Si 1.471 0.899 2.187", "Si -0.582 0.619 1.093", "Si -1.000 2.649 -0.008", "O 0.533 -1.898 0.797", "O 1.040 -3.252 0.509", "O -3.988 -0.421 0.100", "O -1.282 -2.551 2.722", "O -3.685 -2.046 1.867", "H -0.795 -3.390 -0.440", "H -2.145 -0.777 -2.205", "H 1.318 -1.830 -3.116", "H 1.849 1.596 -4.177", "H -0.501 1.180 -3.972", "H 0.362 4.311 -2.359", "H 3.794 3.437 -1.584", "H 2.728 4.337 0.370", "H 4.496 1.317 1.271", "H 4.378 -0.349 -1.885", "H 3.524 -1.845 -0.228", "H 1.455 2.120 3.047", "H 1.798 -0.248 3.078", "H -1.643 0.443 2.130", "H -2.355 2.675 -0.626", "H -0.945 3.794 0.950", "H -0.574 -2.335 2.059", "H 1.971 -3.075 0.280", "H -3.170 -0.353 -0.513", "H -4.139 0.465 0.469", "H -1.201 -3.503 2.882", "H -2.725 -2.215 2.170", "H -4.182 -1.757 2.650", "H -3.796 -1.231 1.021"], "intermediate 2": ["O -1.497 -2.449 -0.610", "Si -0.402 -1.202 -0.381", "O -1.875 -0.140 -1.583", "Si 1.193 -0.793 -2.060", "Si 0.730 1.211 -3.188", "Si 0.564 2.979 -1.652", "Si 2.645 3.194 -0.584", "Si 3.140 1.218 0.584", "Si 3.252 -0.549 -0.959", "Si 1.461 0.883 2.193", "Si -0.616 0.604 1.136", "Si -1.059 2.611 0.004", "O 0.623 -2.018 0.817", "O 1.110 -3.305 0.321", "O -3.989 -0.194 -0.011", "O -1.106 -2.756 2.877", "O -3.623 -2.076 1.934", "H -1.273 -3.268 -0.142", "H -2.094 -0.598 -2.411", "H 1.270 -1.915 -3.041", "H 1.844 1.526 -4.128", "H -0.512 1.095 -4.000", "H 0.256 4.246 -2.379", "H 3.707 3.468 -1.593", "H 2.615 4.345 0.362", "H 4.462 1.365 1.263", "H 4.344 -0.265 -1.934", "H 3.614 -1.811 -0.250", "H 1.424 2.095 3.063", "H 1.797 -0.275 3.065", "H -1.664 0.356 2.166", "H -2.429 2.636 -0.574", "H -0.972 3.740 0.976", "H -0.420 -2.545 2.203", "H 2.073 -3.202 0.430", "H -2.727 -0.135 -1.049", "H -4.126 0.659 0.428", "H -1.053 -3.717 2.994", "H -2.717 -2.299 2.260", "H -4.135 -1.878 2.732", "H -3.835 -0.846 0.721"], "saddle 4": ["O 0.134 -1.178 -1.993", "Si 0.811 0.031 -1.002", "O 2.441 -0.740 -1.368", "Si 0.727 -0.493 1.290", "Si 1.057 1.467 2.540", "Si -0.726 2.966 2.264", "Si -2.734 1.912 2.869", "Si -3.080 0.016 1.528", "Si -1.311 -1.474 1.907", "Si -3.062 0.602 -0.742", "Si -1.033 1.665 -1.299", "Si -0.896 3.597 0.013", "O 3.104 1.685 -1.289", "O 1.487 1.553 -1.359", "O 3.025 -3.110 -0.697", "O 1.581 -2.432 -4.081", "O 0.450 -3.833 -1.058", "H -0.804 -1.094 -2.218", "H 2.732 -1.684 -1.060", "H 1.818 -1.450 1.643", "H 2.332 2.119 2.127", "H 1.184 1.118 3.984", "H -0.512 4.162 3.132", "H -2.694 1.505 4.303", "H -3.867 2.866 2.704", "H -4.376 -0.629 1.892", "H -1.523 -2.728 1.129", "H -1.265 -1.847 3.349", "H -3.213 -0.644 -1.552", "H -4.232 1.473 -1.054", "H -1.156 2.062 -2.735", "H 0.281 4.421 -0.379", "H -2.110 4.449 -0.150", "H 3.259 2.042 -2.182", "H 1.094 -1.978 -3.362", "H 0.225 -2.938 -1.391", "H 3.298 -3.172 0.232", "H 2.367 -2.793 -3.644", "H 2.113 -3.506 -0.736", "H 3.152 -0.053 -1.303", "H -0.077 -3.936 -0.251"]}, "run_times": ["search by a learned potential (OrbMol-v2) plus a model of solvation (41 atoms): 1,384 s on 32 vCPUs (AMD EPYC).", "convergence of saddles, with the descents to their ends, by B3LYP-D4 in C-PCM water, in PySCF, 6 runs (41 atoms): 1,652 to 4,498 s each on 32 vCPUs (AMD EPYC).", "relaxation of the lowest candidates by B3LYP-D4 in C-PCM water, in PySCF, 6 runs (41 atoms): 97 to 1,732 s each on 32 vCPUs (AMD EPYC, Intel Xeon).", "vibrations by B3LYP-D4 in C-PCM water, in PySCF, 26 runs (28 to 41 atoms): 936 to 2,203 s each on 32 vCPUs (AMD EPYC, Intel Xeon).", "search by a learned potential (OrbMol-v2) plus a model of solvation, 3 runs (13 to 29 atoms): 92 to 352 s each on 16 vCPUs (AMD EPYC).", "relaxation of the lowest candidates by B3LYP-D4 in C-PCM water, in PySCF, 2 runs (28 to 29 atoms): 405 to 953 s each on 16 vCPUs (AMD EPYC).", "relaxation of the lowest candidates by B3LYP-D4 in C-PCM water, in PySCF, 3 runs (3 to 13 atoms): 17 to 130 s each on 4 vCPUs (AMD EPYC).", "vibrations by B3LYP-D4 in C-PCM water, in PySCF, 3 runs (3 to 13 atoms): 7 to 184 s each on 4 vCPUs (AMD EPYC, Intel Xeon).", "search by a learned potential (OrbMol-v2) plus a model of solvation, 2 runs (3 to 4 atoms): 10 to 60 s each on 4 vCPUs (AMD EPYC).", "def2-TZVPD single points in PySCF, in four functionals in SMD water, and in ωB97M-V also in C-PCM and a vacuum, 8 runs (41 atoms): 961 to 1,626 s each on 16 vCPUs (AMD EPYC).", "def2-TZVPD single points in PySCF, in four functionals in SMD water, and in ωB97M-V also in C-PCM and a vacuum, 2 runs (28 to 29 atoms): 810 to 831 s each on 8 vCPUs (Intel Xeon).", "def2-TZVPD single points in PySCF, in four functionals in SMD water, and in ωB97M-V also in C-PCM and a vacuum, 3 runs (3 to 13 atoms): 18 to 108 s each on 4 vCPUs (AMD EPYC, Intel Xeon)."]}